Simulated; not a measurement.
{"material": "Pm-3m YPd₃(100) on Pm-3n V₃Si(100)", "family": "joints between two conductors", "design": {"substrate": "V3Si", "film": "YPd3", "fit": 1}, "method": "One abrupt interface between two stoichiometric slabs in vacuum, at 0 K, with the film strained to the substrate. Indices are on the axes of each space group's standard setting. Each crystal was relaxed beforehand in r²SCAN+rVV10 in VASP. The learned potential PET-MAD ranked its faces and endings, and with D3 chose the arrangement, and but for magnetic metals and some other magnets set the film's thinning and inner displacements and each slab's far face, which DFT holds as they are. r²SCAN+rVV10 in our DFT code (PAW, 480 eV, dipole correction) relaxed up to 6 Å on each side of the interface, and the same atoms of each slab alone, for up to three pairs of endings. The values are those of the pair with the highest work of separation less the cost of its two cuts, which is the potential's less what the bare slabs gain in DFT.", "check_against_measurements": {"summary": "The works were compared with published values for 30 pairs. The 6 pairs of solid elements, whose values rest on estimated surface energies, were 0.27 J/m² off (root mean square), but the 24 of a metal on a carbide, nitride or boride, mostly measured as liquid drops and then raised by 28% (the median by which the solid metals' calculated surface energies exceed their liquids' measured surface tensions), were 1.3 J/m² too high on average, and their differences hardly beat predicting none (1.15 against 1.26 J/m²). The work functions of 41 faces, nearly all of elements, were 0.31 eV off, and 0.11 eV too low on average. Works between other compounds, and the distance, are unchecked. About a fifth of the library was added after this comparison: most of its magnets, ordered alloys and semimetals, every crystal of over 24 atoms, and those with Pr, Nd or a noble gas.", "properties": {"work of separation": {"bar": "missed, with an error in a change of 1.18 J/m², against a bar of 0.45 and 1.44 for predicting no change", "least_change_taken_as_resolved": "1.45 J/m²"}, "contact potential": {"bar": "missed, with an error in a change of 0.41 eV, against a bar of 0.30 and 0.82 for predicting no change", "least_change_taken_as_resolved": "0.45 eV"}}}, "warnings": ["V₃Si is taken to have no magnetic order, and so has no spin here, whether or not r²SCAN would give it a moment.", "Nothing tests how far the two crystals would react in time, or whether this interface could be grown. Other faces, endings or oxygen contents can give very different values."], "caution": "Some of these results are doubtful; see the notes after them.", "substrate": {"formula": "V3Si", "space_group": "Pm-3n", "lattice_lengths_A": [4.673, 4.673, 4.673], "face": "(100)", "cells_in_the_ending": 1, "outer_planes_before_relaxing": "V, V₂Si at 1.2 Å, V at 2.3 Å", "on_the_relaxed_bare_face": "each element's outermost atom lies at a depth of 0.0 Å for V and 1.1 Å for Si", "bare_work_function_eV": 3.76}, "film": {"formula": "YPd3", "space_group": "Pm-3m", "lattice_lengths_A": [4.083, 4.083, 4.083], "face": "(100)", "cells_in_the_ending": 1, "outer_planes_before_relaxing": "Pd₂, YPd at 2.0 Å", "on_the_relaxed_bare_face": "each element's outermost atom lies at a depth of 0.0 Å for Pd and 1.9 Å for Y", "note": "The lattice lengths are the unstrained crystal's, and the bare levels the strained film's.", "bare_work_function_eV": 4.76}, "fit": "5 cells of YPd₃(100) on 4 of V₃Si(100), with [02-1] along [010], in 87.4 Å² and 140 atoms; the film is strained by +2.4% and +2.4% in the plane and −2.5% along its normal", "values": {"work_of_separation_J_per_m2": 4.36, "shortest_distance_across_A": 2.31, "contact_potential_eV": 1.01}, "standard_errors": {}, "definitions": {"work_of_separation_J_per_m2": "The energy to part the interface into two relaxed slabs, with the film still strained.", "shortest_distance_across_A": "The shortest distance between an atom of the substrate and one of the film.", "contact_potential_eV": "The film's work function less the substrate's, on the bare faces that join."}, "search": ["the learned potential PET-MAD, with D3's dispersion, relaxed 32 placings of 4 pairs of endings, and has a work of separation of 4.58 J/m² for this one", "V₃Si ends, before relaxing and in one cell of its face, in V, V₂Si at 1.2 Å, V at 2.3 Å", "YPd₃ ends, before relaxing and in one cell of its face, in Pd₂, YPd at 2.0 Å"], "other_endings": ["in the same DFT with V₃Si ending in V₂Si, V at 1.2 Å, V₂Si at 2.3 Å, which ranks 0.31 J/m² behind: contact potential +0.57 eV and work of separation 4.00 J/m², with a bare work function of 4.20 eV for V₃Si and Pd–Si nearest across (its joined cell's furthest atom, of Pd, moved 0.40 Å)", "in the same DFT with V₃Si ending in V₂Si, V at 1.2 Å, V₂Si at 2.3 Å and YPd₃ ending in YPd, Pd₂ at 2.0 Å, which ranks 1.36 J/m² behind: contact potential −0.61 eV and work of separation 2.96 J/m², with a bare work function of 4.20 eV for V₃Si, a bare work function of 3.58 eV for YPd₃ and Pd–V nearest across (its joined cell's furthest atom, of Pd, moved 0.91 Å)"], "bonding": "shortest distance across 2.31 Å (Pd–V, the film's atom first); contacts within 1.17 times their covalent radii and 0.7 Å of both atoms' shortest: Pd–V 43.5 per nm² at 2.31–3.10 Å, Pd–Si 6.9 per nm² at 2.37–2.70 Å", "structure": {"cell_A": [[9.347, 0.0, 0.0], [0.0, 9.347, 0.0], [0.0, 0.0, 35.84]], "symbols": "V V Si V V V Si V V V Si V V V Si V V V Si V V V Si V V V Si V V V Si V V V Si V V V Si V V V Si V V V Si V V V Si V V V Si V V V Si V V V Si V V V Si V V V Si V V V Si V V V Si V Y Pd Pd Pd Y Pd Pd Pd Y Pd Pd Pd Y Pd Pd Pd Y Pd Pd Pd Y Pd Pd Pd Y Pd Pd Pd Y Pd Pd Pd Y Pd Pd Pd Y Pd Pd Pd Y Pd Pd Pd Y Pd Pd Pd Y Pd Pd Pd Y Pd Pd Pd Y Pd Pd Pd", "substrate_atoms": 80, "positions_from_the_learned_potential_A": [[1.04, 9.34, 7.13], [3.63, 9.34, 7.13], [2.33, 2.33, 7.11], [9.35, 2.34, 8.09], [2.33, 1.15, 9.38], [2.33, 3.52, 9.37], [9.34, 9.35, 9.4], [0.0, 2.34, 10.5], [1.17, 0.0, 11.68], [3.51, 0.0, 11.68], [2.34, 2.34, 11.68], [0.0, 2.34, 12.84], [2.34, 1.16, 14.0], [2.34, 3.52, 13.98], [9.35, 0.0, 13.98], [0.03, 2.34, 15.22], [1.11, 9.34, 16.3], [3.5, 0.0, 16.27], [2.37, 2.36, 16.25], [0.14, 2.63, 17.46], [1.04, 4.67, 7.13], [3.63, 4.67, 7.13], [2.33, 7.01, 7.11], [9.35, 7.01, 8.09], [2.33, 5.83, 9.38], [2.33, 8.19, 9.37], [9.34, 4.67, 9.4], [0.0, 7.01, 10.5], [1.17, 4.67, 11.68], [3.51, 4.67, 11.68], [2.34, 7.01, 11.68], [9.35, 7.01, 12.84], [2.34, 5.84, 14.0], [2.34, 8.19, 13.97], [9.34, 4.67, 13.98], [9.32, 7.02, 15.22], [1.19, 4.72, 16.25], [3.59, 4.72, 16.31], [2.32, 7.07, 16.22], [9.19, 6.75, 17.45], [5.72, 9.34, 7.13], [8.3, 9.34, 7.13], [7.01, 2.33, 7.11], [4.67, 2.34, 8.09], [7.01, 1.15, 9.38], [7.01, 3.52, 9.37], [4.67, 9.35, 9.4], [4.67, 2.34, 10.5], [5.84, 0.0, 11.68], [8.18, 0.0, 11.68], [7.01, 2.34, 11.68], [4.67, 2.34, 12.85], [7.01, 1.15, 13.97], [7.0, 3.51, 14.0], [4.67, 0.0, 14.0], [4.67, 2.32, 15.28], [5.83, 9.35, 16.27], [8.22, 9.34, 16.28], [7.02, 2.28, 16.22], [4.61, 2.33, 17.68], [5.72, 4.67, 7.13], [8.3, 4.67, 7.13], [7.01, 7.01, 7.11], [4.67, 7.01, 8.09], [7.01, 5.83, 9.38], [7.01, 8.19, 9.37], [4.67, 4.67, 9.4], [4.67, 7.01, 10.5], [5.84, 4.67, 11.68], [8.18, 4.67, 11.68], [7.01, 7.01, 11.68], [4.67, 7.01, 12.84], [7.0, 5.83, 13.98], [7.0, 8.18, 13.99], [4.67, 4.67, 13.99], [4.68, 7.03, 15.28], [5.75, 4.63, 16.31], [8.15, 4.64, 16.24], [6.97, 6.98, 16.24], [4.73, 7.03, 17.67], [6.55, 0.95, 28.73], [5.61, 7.49, 28.5], [7.48, 8.43, 26.72], [4.68, 0.01, 26.72], [6.54, 0.95, 24.7], [5.61, 7.49, 24.71], [7.37, 8.41, 22.75], [4.68, 0.02, 22.67], [6.51, 1.01, 20.72], [5.6, 7.44, 20.64], [7.1, 8.24, 18.41], [4.67, 0.01, 18.71], [8.42, 6.56, 28.73], [7.48, 3.75, 28.5], [0.0, 4.69, 26.72], [6.55, 5.62, 26.72], [8.41, 6.56, 24.7], [7.48, 3.75, 24.71], [0.0, 4.69, 22.75], [6.49, 5.64, 22.68], [8.42, 6.66, 20.79], [7.52, 3.84, 20.88], [0.0, 4.69, 18.86], [6.74, 5.66, 18.54], [2.81, 8.43, 28.73], [1.87, 5.62, 28.5], [3.74, 6.56, 26.72], [0.94, 7.49, 26.72], [2.8, 8.42, 24.7], [1.87, 5.62, 24.71], [3.78, 6.51, 22.67], [1.0, 7.43, 22.78], [2.87, 8.36, 20.73], [1.83, 5.54, 20.87], [2.5, 6.26, 18.41], [0.82, 8.27, 18.89], [4.68, 4.69, 28.73], [3.74, 1.88, 28.5], [5.61, 2.82, 26.72], [2.81, 3.75, 26.72], [4.67, 4.69, 24.7], [3.74, 1.88, 24.71], [5.57, 2.86, 22.66], [2.85, 3.73, 22.68], [4.67, 4.68, 20.44], [3.75, 1.93, 20.64], [6.88, 3.07, 18.42], [2.58, 3.68, 18.53], [0.94, 2.82, 28.73], [0.0, 0.01, 28.5], [1.87, 0.95, 26.72], [8.41, 1.88, 26.72], [0.93, 2.82, 24.7], [0.0, 0.01, 24.71], [1.98, 0.97, 22.75], [8.35, 1.94, 22.78], [0.91, 2.71, 20.78], [0.0, 0.01, 21.16], [2.22, 1.1, 18.42], [8.58, 1.0, 18.83]], "relaxed_positions_A": [[1.04, 9.34, 7.13], [3.63, 9.34, 7.13], [2.33, 2.33, 7.11], [9.35, 2.34, 8.09], [2.33, 1.15, 9.38], [2.33, 3.52, 9.37], [9.34, 9.35, 9.4], [0.0, 2.34, 10.5], [1.17, 0.0, 11.68], [3.51, 0.0, 11.68], [2.34, 2.34, 11.68], [-0.0, 2.34, 12.85], [2.35, 1.18, 14.02], [2.34, 3.5, 14.02], [9.35, 0.0, 13.99], [0.04, 2.34, 15.25], [1.12, 9.35, 16.31], [3.51, -0.01, 16.31], [2.38, 2.36, 16.28], [0.15, 2.64, 17.51], [1.04, 4.67, 7.13], [3.63, 4.67, 7.13], [2.33, 7.01, 7.11], [9.35, 7.01, 8.09], [2.33, 5.83, 9.38], [2.33, 8.19, 9.37], [9.34, 4.67, 9.4], [0.0, 7.01, 10.5], [1.17, 4.67, 11.68], [3.51, 4.67, 11.68], [2.34, 7.01, 11.68], [9.35, 7.01, 12.85], [2.35, 5.85, 14.01], [2.34, 8.18, 14.0], [9.35, 4.67, 14.01], [9.3, 7.01, 15.24], [1.2, 4.7, 16.31], [3.59, 4.71, 16.32], [2.32, 7.06, 16.22], [9.19, 6.72, 17.51], [5.72, 9.34, 7.13], [8.3, 9.34, 7.13], [7.01, 2.33, 7.11], [4.67, 2.34, 8.09], [7.01, 1.15, 9.38], [7.01, 3.52, 9.37], [4.67, 9.35, 9.4], [4.67, 2.34, 10.5], [5.84, 0.0, 11.68], [8.18, 0.0, 11.68], [7.01, 2.34, 11.68], [4.68, 2.33, 12.85], [7.0, 1.17, 14.0], [7.0, 3.5, 14.01], [4.67, 0.0, 14.01], [4.67, 2.31, 15.28], [5.83, 9.36, 16.31], [8.22, 9.34, 16.3], [7.03, 2.29, 16.22], [4.61, 2.33, 17.74], [5.72, 4.67, 7.13], [8.3, 4.67, 7.13], [7.01, 7.01, 7.11], [4.67, 7.01, 8.09], [7.01, 5.83, 9.38], [7.01, 8.19, 9.37], [4.67, 4.67, 9.4], [4.67, 7.01, 10.5], [5.84, 4.67, 11.68], [8.18, 4.67, 11.68], [7.01, 7.01, 11.68], [4.67, 7.01, 12.85], [7.0, 5.84, 14.01], [7.0, 8.17, 14.02], [4.67, 4.67, 14.0], [4.68, 7.04, 15.28], [5.76, 4.64, 16.33], [8.15, 4.65, 16.31], [6.96, 6.99, 16.27], [4.74, 7.02, 17.74], [6.55, 0.94, 28.79], [5.61, 7.49, 28.56], [7.48, 8.42, 26.78], [4.68, 0.01, 26.77], [6.54, 0.94, 24.75], [5.61, 7.49, 24.76], [7.38, 8.4, 22.8], [4.68, 0.01, 22.74], [6.51, 0.98, 20.79], [5.58, 7.45, 20.7], [7.12, 8.23, 18.47], [4.67, 0.0, 18.75], [8.42, 6.55, 28.79], [7.48, 3.75, 28.56], [0.0, 4.68, 26.78], [6.55, 5.62, 26.77], [8.41, 6.55, 24.75], [7.48, 3.75, 24.76], [0.0, 4.68, 22.8], [6.5, 5.63, 22.73], [8.41, 6.64, 20.85], [7.51, 3.81, 20.91], [0.01, 4.68, 18.91], [6.74, 5.65, 18.6], [2.81, 8.42, 28.79], [1.87, 5.62, 28.56], [3.74, 6.55, 26.78], [0.94, 7.49, 26.77], [2.8, 8.42, 24.75], [1.87, 5.62, 24.76], [3.77, 6.51, 22.72], [0.99, 7.43, 22.82], [2.85, 8.38, 20.8], [1.83, 5.56, 20.91], [2.52, 6.28, 18.45], [0.81, 8.28, 18.91], [4.68, 4.68, 28.79], [3.74, 1.88, 28.56], [5.61, 2.81, 26.78], [2.81, 3.75, 26.77], [4.67, 4.68, 24.75], [3.74, 1.88, 24.76], [5.58, 2.85, 22.71], [2.85, 3.73, 22.73], [4.67, 4.68, 20.52], [3.77, 1.91, 20.69], [6.85, 3.05, 18.45], [2.61, 3.69, 18.6], [0.94, 2.81, 28.79], [0.0, 0.01, 28.56], [1.87, 0.94, 26.78], [8.42, 1.88, 26.77], [0.94, 2.81, 24.75], [0.0, 0.01, 24.76], [1.97, 0.96, 22.81], [8.36, 1.93, 22.82], [0.94, 2.72, 20.84], [0.0, 0.01, 21.19], [2.21, 1.11, 18.47], [8.57, 1.03, 18.88]], "largest_force_eV_per_A": 0.025}, "notes_on_the_results": {"warnings": ["The joined cell has rearranged, moving an atom of Pd in YPd₃ by 1.3 Å, and another search could end elsewhere."]}, "run_times": ["structure search with the learned potential PET-MAD and D3 (140 atoms): 241 s on 16 vCPUs (Intel Xeon).", "r²SCAN+rVV10 relaxation of a slab in our DFT code, 7 runs (60 to 140 atoms): 37 to 945 s each on 16 vCPUs (Intel Xeon).", "r²SCAN+rVV10 single point of a slab in our DFT code, 7 runs (60 to 140 atoms): 58 to 667 s each on 16 vCPUs (AMD EPYC, Intel Xeon)."]}